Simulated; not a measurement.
{"formula": "LiBaB9O15", "space_group": "R3c", "property": "effective masses", "method": {"name": "r²SCAN without spin–orbit coupling or phonons, as the bare bands' conductivity masses, averaged over each edge's carriers at 300 K", "program": "The DFT code and BoltzTraP2 26.3.1", "known_error": "We have no test on bands as narrow as its holes', whose masses depend strongly on the functional, and whose real carriers often hop as small polarons, while in our tests the electrons' masses of 12 semiconductors were 8% off HSE06's."}, "notes": ["A carrier's mass is the harmonic mean over directions.", "The distance to the next band is the least at one k-point, among the states within 0.1 eV of the edge.", "A density-of-states mass gives the effective density of states at 300 K, and can lie under the conductivity mass where a band isn't parabolic.", "The remaining notes are on the crystal's structure and ground state.", "The gap in r²SCAN is typically 20 to 30% too narrow, by our tests."], "caution": "The crystal's structure or ground state is in some doubt; see the notes after the results.", "structure": {"cell": {"a": 10.996, "c": 17.075}, "sites": [["Li", "6a", 0, 0, -0.0285], ["Ba", "6a", 0, 0, 0.2096], ["B", "18b", 0.065, 0.4639, 0.0593], ["B", "18b", 0.0983, 0.3349, 0.7869], ["B", "18b", 0.1297, 0.3985, 0.1816], ["O", "18b", 0.0023, 0.1731, 0.4544], ["O", "18b", 0.0169, 0.2681, 0.1758], ["O", "18b", 0.0788, 0.3972, 0.3977], ["O", "18b", 0.1048, 0.5535, 0.4971], ["O", "18b", 0.2259, 0.111, 0.5767]], "relaxed_in": "r²SCAN", "starting_structure": "a calculated one from the Materials Project"}, "values": {"electron_mass_mₑ": 0.64, "electron_masses_by_direction_mₑ": {"in the ab plane": 0.65, "along c": 0.63}, "electron_density_of_states_mass_mₑ": 0.63, "effective_density_of_conduction_states_at_300_K_per_cm3": 1.3e+19, "conduction_bottom_at": "Γ", "distance_to_the_next_conduction_band_eV": 1.03, "hole_mass_mₑ": 24, "hole_masses_by_direction_mₑ": {"in the ab plane": 31, "along c": 17}, "hole_density_of_states_mass_mₑ": 15, "effective_density_of_valence_states_at_300_K_per_cm3": 1.5e+21, "valence_top_at": "Γ", "distance_to_the_next_valence_band_eV": 0.0}, "ground_state": {"method": "r²SCAN", "program": "dft", "energy_above_hull_meV_per_atom": 0, "magnetic_order": "none"}, "notes_on_the_results": {"notes": ["The remaining notes are on the crystal's structure and ground state.", "The crystal's relaxation moved far from the starting structure."]}, "run_times": {"this_property": ["r²SCAN single point with band energies, 5 runs (52 atoms, 3×3×3 k-mesh): from 20 s (bands at 16 k-points) to 2.6 min (bands at 320 k-points) on 16 vCPUs (AMD EPYC), summing to 6.7 min.", "BoltzTraP2, band interpolation and Boltzmann transport (52 atoms, 12 bands, 131 irreducible k-points): 4 s on 4 vCPUs (AMD EPYC).", "Together these used 1.8 vCPU-hours."]}}